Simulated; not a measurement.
{"formula": "ZrNbMoIr", "space_group": "F-43m", "property": "optical response and colour of a metal", "method": {"name": "r²SCAN", "program": "dft", "known_error": "In our tests on 21 metals, its reflectance near 633 nm missed the measured one by 4 percentage points in the median, but by 19 to 28 in copper, TiN and AuAl₂, and in an earlier test by 38 in VN."}, "notes": ["The spectrum is that of independent particles, without local fields or spin–orbit coupling. The free electrons' damping isn't calculated, but taken as 0.1 eV. The transitions between bands are smeared by 0.1 eV, and their lifetimes, which would smooth peaks and dips, are left out.", "A reflectance is a flat surface's at normal incidence, and the colour is that of its mirror reflection in daylight. They and ε are means over polarisations. The film is free-standing and has that mean ε, and the sunlight is AM1.5G. The sphere is far smaller than the wavelength, and a value for a range is a mean over photon energy. The dip is the lowest clear local minimum from 390 to 750 nm, and its place is only rough.", "The lowest plasmon is taken as the first energy at which ε₁ rises through zero with an ε₂ under 2, or under 5 if that zero is sharp. The strongest peak of energy loss can lie far higher. Over 8 eV ε₁ often grazes zero, so the plasmon can be many eV wide, and another zero could have counted. Its energy hasn't been tested against measurement."], "structure": {"cell": {"a": 6.487}, "sites": [["Zr", "4a", 0, 0, 0], ["Nb", "4b", 0.5, 0.5, 0.5], ["Mo", "4c", 0.25, 0.25, 0.25], ["Ir", "4d", 0.75, 0.75, 0.75]], "relaxed_in": "r²SCAN", "starting_structure": "a calculated one from the Alexandria database"}, "values": {"unscreened_plasma_energy_of_free_electrons_eV": 3.54, "lowest_plasmon_eV": 14.21, "interband_onset_eV": null, "reflectance_percent": {"450 nm": 65, "550 nm": 63, "633 nm": 57, "650 nm": 57}, "permittivity_at_633_nm": {"ε1": 14, "ε2": 33}, "dip_in_reflectance": {"wavelength_nm": 660, "reflectance_percent": 57}, "interband_ε2": {"0.5 eV": 42, "0.75 eV": 41, "1 eV": 48, "1.25 eV": 41, "1.5 eV": 37, "2 eV": 33, "3 eV": 26, "5 eV": 15}, "colour_CIELAB": {"L*": 83, "a*": -4, "b*": -2, "C*": 4}, "sunlight_absorbed_by_an_opaque_piece_percent": 39, "daylight_through_a_10_nm_film_percent": 10, "absorption_of_a_small_sphere_in_water_um2_per_um3": {"400 to 700 nm": 7.3, "700 to 1350 nm": 3.0}, "mean_interband_ε2_from_800_to_2500_nm": 42}, "ground_state": {"method": "r²SCAN", "program": "dft", "energy_above_hull_meV_per_atom": 62, "magnetic_order": "none"}, "notes_on_the_results": {"notes": ["The mean ε₁ first rises through zero at 0.56 eV, but with an ε₂ of 46 that is too damped to count as a plasmon. The lowest zero that is sharp, or has little loss, is the plasmon at 14.21 eV.", "Up to 8 eV, the mean ε₂ of the transitions between bands has a local peak of 46 at 2.3 eV. It is already over 1 at 0.3 eV, the lowest energy that is looked at, so no onset is given. A clear window, in which it stays under 1 just above the plasmon, is looked for only where the plasmon lies under 5 eV.", "The absorption of a small sphere of it in water has no strong, clear peak between 0.5 and 5 eV, but rises to 37 μm² per μm³ by 5 eV. The sphere's plasmon needs ε₁ near −3.5 and a small ε₂.", "The remaining notes are on the crystal's structure and ground state.", "Spin–orbit coupling takes the ground state's density of states at the Fermi level from 0.32 to 0.26 per eV per atom."]}, "run_times": {"this_property": ["r²SCAN single point with independent-particle optics (4 atoms, 1,024 k-points, 70 bands, k·p interpolation between the k-points): 33 s on 4 vCPUs (Intel Xeon)."]}}